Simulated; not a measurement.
{"formula": "Au2Ga2Se3S", "space_group": "C2", "property": "phonon spectrum", "method": {"name": "harmonic phonons by finite displacements in r²SCAN", "program": "The DFT code for the forces and phonopy 4.13 for the dynamical matrices, with our own scripts for the force constants, their interpolation and the sums", "known_error": "In our tests of r²SCAN on insulators without moments, the highest optical frequency at Γ, without any longitudinal shift, was typically 1.3% from the measured one (91 crystals) and the entropy at 298 K 1.2% (62), with nine in ten within about 6 and 4%, but one soft polar mode was 30% too low. Those tests had phonopy's usual interpolation, and not this one, which hasn't been tested against measurement. It's least sure for the softest sound waves, which it can make too stiff or too soft, and so for the displacements, above all in layers, chains or molecules."}, "notes": ["The force constants are from frozen waves at 6 distinct wavevectors, on a superlattice that is at least 11 Å across.", "The LO–TO splitting is from Born charges and ε∞ found by perturbation theory with r²SCAN.", "The optical frequencies at Γ are without the shift of the longitudinal modes.", "The sums over the modes are given whether or not the crystal survives to each temperature, and leave out anharmonicity and thermal expansion.", "An instability between the calculated wavevectors could be missed, as could a weak one to a uniform strain.", "The Debye temperature is that of a Debye spectrum with the same mean frequency, and can lie far from the usual one, which rests on the sound waves.", "Wavevectors q are in the reciprocal axes of the conventional cell.", "The values leave out spin–orbit coupling.", "The remaining notes are on the crystal's structure and ground state.", "The gap in r²SCAN is typically 20 to 30% too narrow, by our tests.", "With spin–orbit coupling a gap in r²SCAN is usually too narrow, so it needn't be nearer the real one than the gap without."], "caution": "The crystal's structure or ground state is in some doubt; see the notes after the results.", "values": {"has_imaginary_modes": false, "highest_frequency_cm-1": 344, "optical_frequencies_at_gamma_cm-1": [42, 47, 49, 63, 72, 84, 85, 105, 117, 131, 179, 192, 208, 210, 228, 229, 244, 256, 260, 317, 338], "highest_longitudinal_frequency_at_gamma_cm-1": 344, "frequencies_at_zone_boundary_cm-1": {"q = (0, 0, 1/2)": [24, 27, 32, 45, 50, 66, 76, 77, 86, 92, 92, 98, 136, 176, 187, 208, 211, 225, 229, 257, 265, 266, 321, 338], "q = (1/2, 1/2, 0)": [27, 32, 36, 46, 48, 55, 64, 76, 82, 90, 98, 110, 133, 183, 190, 203, 212, 233, 236, 246, 256, 265, 320, 343], "q = (1, 0, 1/2)": [28, 29, 37, 45, 52, 54, 72, 75, 79, 83, 102, 115, 140, 161, 205, 206, 216, 225, 243, 244, 257, 259, 327, 338], "q = (1, 0, 0)": [28, 34, 40, 49, 49, 61, 75, 76, 80, 89, 92, 98, 132, 174, 202, 207, 219, 225, 241, 244, 260, 266, 323, 341], "q = (1/2, 1/2, 1/2)": [29, 34, 39, 45, 48, 57, 64, 74, 79, 89, 93, 109, 142, 178, 188, 211, 212, 230, 234, 244, 261, 263, 320, 340]}, "dispersion_cm-1": {"(ζ, 0, 0)": {"ζ = 0": [0, 0, 0, 42, 47, 49, 64, 72, 85, 93, 105, 117, 131, 179, 198, 208, 210, 228, 229, 246, 260, 265, 328, 338], "ζ = 1/4*": [13, 17, 20, 42, 48, 49, 63, 73, 84, 92, 104, 116, 131, 179, 199, 207, 211, 227, 231, 246, 260, 265, 328, 338], "ζ = 1/2*": [22, 31, 32, 43, 48, 56, 62, 74, 81, 89, 101, 111, 131, 177, 201, 206, 214, 227, 235, 245, 260, 265, 326, 339], "ζ = 3/4*": [27, 34, 38, 46, 50, 59, 71, 75, 78, 87, 98, 102, 132, 175, 202, 206, 218, 226, 239, 245, 260, 266, 324, 340], "ζ = 1": [28, 34, 40, 49, 49, 61, 75, 76, 80, 89, 92, 98, 132, 174, 202, 207, 219, 225, 241, 244, 260, 266, 323, 341]}, "(0, ζ, 0)": {"ζ = 0": [0, 0, 0, 42, 47, 49, 63, 72, 84, 85, 105, 117, 132, 180, 192, 209, 210, 229, 240, 244, 256, 265, 317, 344], "ζ = 1/4*": [18, 27, 32, 44, 45, 55, 61, 70, 82, 83, 105, 112, 134, 183, 188, 208, 210, 231, 240, 245, 254, 265, 318, 344], "ζ = 1/2*": [27, 34, 35, 44, 47, 57, 67, 68, 84, 85, 104, 108, 135, 181, 191, 204, 212, 232, 240, 245, 255, 265, 320, 343], "ζ = 3/4*": [29, 35, 37, 46, 46, 60, 72, 72, 84, 86, 97, 103, 135, 177, 201, 202, 217, 228, 242, 243, 258, 266, 322, 341], "ζ = 1": [28, 34, 40, 49, 49, 61, 75, 76, 80, 89, 92, 98, 132, 174, 202, 207, 219, 225, 241, 244, 260, 266, 323, 341]}, "(0, 0, ζ)": {"ζ = 0": [0, 0, 0, 42, 48, 49, 64, 72, 84, 85, 105, 117, 131, 179, 192, 208, 210, 228, 229, 250, 260, 272, 320, 338], "ζ = 1/8*": [10, 13, 21, 42, 49, 50, 64, 73, 82, 87, 103, 115, 131, 178, 192, 208, 211, 227, 230, 251, 260, 271, 320, 338], "ζ = 1/4*": [18, 23, 30, 43, 49, 61, 65, 73, 81, 90, 100, 108, 134, 177, 190, 207, 212, 226, 230, 254, 261, 270, 320, 338], "ζ = 3/8*": [22, 27, 32, 44, 50, 66, 72, 77, 81, 91, 96, 101, 136, 176, 188, 208, 212, 225, 230, 256, 262, 268, 321, 338], "ζ = 1/2": [24, 27, 32, 45, 50, 66, 76, 77, 86, 92, 92, 98, 136, 176, 187, 208, 211, 225, 229, 257, 265, 266, 321, 338]}}, "density_of_states": {"bin_width_cm-1": 20, "percent_of_modes": [1, 12, 11, 11, 10, 5, 3, 1, 3, 4, 9, 8, 7, 5, 0, 1, 6, 2]}, "mean_frequency_cm-1": 149, "mean_frequency_by_element_cm-1": {"Au": 67, "Ga": 165, "Se": 152, "S": 276}, "debye_temperature_of_the_mean_frequency_K": 286, "widest_gap_cm-1": 43, "branch_groups": [{"branches": 12, "range_cm-1": [0, 118], "kinetic_energy_percent": {"Au": 44, "Se": 33, "Ga": 21}}, {"branches": 1, "range_cm-1": [131, 143], "kinetic_energy_percent": {"Ga": 48, "Se": 45}}, {"branches": 9, "range_cm-1": [161, 274], "kinetic_energy_percent": {"Se": 51, "Ga": 32, "S": 11}}, {"branches": 2, "range_cm-1": [317, 344], "kinetic_energy_percent": {"S": 89}}], "zero_point_energy_meV_per_atom": 27.8, "vibrational_free_energy_meV_per_atom": {"50 K": 26, "100 K": 19, "200 K": -7, "298 K": -43, "600 K": -199, "1000 K": -465}, "vibrational_entropy_J_per_K_mol_atoms": {"50 K": 8.2, "100 K": 17.6, "200 K": 31.3, "298 K": 40.5, "600 K": 57.4, "1000 K": 70.0}, "isochoric_heat_capacity_J_per_K_mol_atoms": {"50 K": 10.4, "100 K": 16.9, "200 K": 22.0, "298 K": 23.5, "600 K": 24.6, "1000 K": 24.8}, "isochoric_specific_heat_at_298_K_J_per_g_K": 0.235, "mean_on_site_force_constant_N_per_m": {"Au": 94, "Ga": 139, "Se": 132, "S": 157}, "rms_displacement_along_one_axis_at_298_K_Å": {"Au": 0.152, "Ga": 0.116, "Se": 0.115, "S": 0.123}, "rms_displacement_along_one_axis_at_0_K_Å": {"Au": 0.044, "Ga": 0.046, "Se": 0.045, "S": 0.052}, "rms_displacement_by_axis_at_298_K_Å": {"Au": {"a": 0.146, "b": 0.139, "c": 0.177}, "Ga": {"a": 0.122, "b": 0.11, "c": 0.125}, "Se": {"a": 0.126, "b": 0.107, "c": 0.122}, "S": {"a": 0.106, "b": 0.109, "c": 0.133}}}, "structure": {"cell": {"a": 12.291, "b": 5.989, "c": 6.057, "beta": 120.6}, "sites": [["Au", "4c", 0.1301, 0, 0.7077], ["Ga", "4c", 0.1242, 0.4964, 0.3538], ["Se", "2a", 0, 0.7349, 0], ["Se", "4c", 0.2721, 0.6983, 0.7489], ["S", "2b", 0, 0.3125, 0.5]], "relaxed_in": "r²SCAN", "starting_structure": "a calculated one from the Open Quantum Materials Database"}, "ground_state": {"method": "r²SCAN", "program": "dft", "energy_above_hull_meV_per_atom": 71, "magnetic_order": "none"}, "notes_on_the_results": {"notes": ["For the interpolation, each force constant, apart from the dipoles' part, which is summed by Ewald's method, is shared among its pair's periodic images, with weights that fall as the seventh power of their distance, and the shares are then adjusted to meet Born and Huang's conditions of rotational invariance and zero stress. That leaves the modes at the superlattice's own wavevectors as they were calculated.", "The zone's boundary is listed only where a wave doubles the cell. The softest mode there has 73% of its kinetic energy on Au and 15% on Se, and moves the atoms mostly along a. Au moves furthest.", "The dispersion's lines are in the reciprocal axes of the conventional cell, and run from Γ up to the wave that doubles the primitive cell. A point with * is interpolated, which is least sure for the lowest branches, and can make a real mode imaginary, or an imaginary one real. At ζ = 0 the longitudinal modes have their shift for that direction.", "The remaining notes are on the crystal's structure and ground state.", "The crystal's relaxation moved far from the starting structure."]}, "run_times": {"this_property": ["r²SCAN single point, 27 runs (8 atoms, 128 k-points): 32 to 84 s each on 4 vCPUs (Intel Xeon), summing to 25 min.", "r²SCAN single point, 87 runs (16 atoms, 64 k-points): 8 to 56 s each on 16 vCPUs, summing to 31 min.", "r²SCAN DFPT permittivity and Born charges with their ground state (8 atoms, 75 k-points, further k-points of its own for the field's response): 53 s on 16 vCPUs (Intel Xeon).", "phonopy, phonon spectrum and thermal properties from given force constants (8 atoms): 3 s on 4 vCPUs (AMD EPYC).", "phonopy, phonon spectrum and thermal properties from given force constants (8 atoms): 18 s on 1 vCPU (Intel Xeon).", "phonopy, phonon density of states from given force constants (8 atoms): 7 s on 1 vCPU (Intel Xeon).", "phonopy, phonon dispersion from given force constants (8 atoms): 1 s on 1 vCPU (Intel Xeon).", "Together these used 10 vCPU-hours."]}}